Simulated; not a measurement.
{"formula": "AgAu5Bi", "space_group": "P4/mmm", "property": "optical response and colour of a metal", "method": {"name": "r²SCAN", "program": "dft", "known_error": "In our tests on 21 metals, its reflectance near 633 nm missed the measured one by 4 percentage points in the median, but by 19 to 28 in copper, TiN and AuAl₂, and in an earlier test by 38 in VN."}, "notes": ["The spectrum is that of independent particles, without local fields or spin–orbit coupling. The free electrons' damping isn't calculated, but taken as 0.1 eV. The transitions between bands are smeared by 0.1 eV, and their lifetimes, which would smooth peaks and dips, are left out.", "A reflectance is a flat surface's at normal incidence, and the colour is that of its mirror reflection in daylight. They and ε are means over polarisations. The film is free-standing and has that mean ε, and the sunlight is AM1.5G. The sphere is far smaller than the wavelength, and a value for a range is a mean over photon energy.", "r²SCAN puts the filled d bands of Au too high, so any transitions from them begin too low, in a true metal by some tenths of an eV.", "The lowest plasmon is taken as the first energy at which ε₁ rises through zero with an ε₂ under 2, or under 5 if that zero is sharp."], "structure": {"cell": {"a": 4.05, "c": 8.694}, "sites": [["Ag", "1a", 0, 0, 0], ["Au", "1c", 0.5, 0.5, 0], ["Au", "4i", 0, 0.5, 0.2437], ["Bi", "1d", 0.5, 0.5, 0.5]], "relaxed_in": "r²SCAN", "starting_structure": "a calculated one from the Alexandria database"}, "values": {"unscreened_plasma_energy_of_free_electrons_eV": 6.6, "least_unscreened_plasma_energy_over_polarisations_eV": 6.19, "polarisation_of_plasmon_and_onset": "along c", "lowest_plasmon_eV": null, "interband_onset_eV": null, "reflectance_percent": {"450 nm": 62, "550 nm": 72, "633 nm": 75, "650 nm": 75}, "permittivity_at_633_nm": {"ε1": -16, "ε2": 14}, "interband_ε2": {"0.5 eV": 104, "0.75 eV": 61, "1 eV": 39, "1.25 eV": 27, "1.5 eV": 17, "2 eV": 13, "3 eV": 7.8, "5 eV": 4.3}, "plasmonic_quality_−ε1/ε2_at_633_nm": 1.2, "colour_CIELAB": {"L*": 88, "a*": -1, "b*": 8, "C*": 8}, "sunlight_absorbed_by_an_opaque_piece_percent": 24, "daylight_through_a_10_nm_film_percent": 29, "width_of_hyperbolic_range_eV": 0.0, "absorption_of_a_small_sphere_in_water_um2_per_um3": {"400 to 700 nm": 21, "700 to 1350 nm": 2.9}, "mean_interband_ε2_from_800_to_2500_nm": 44}, "ground_state": {"method": "r²SCAN", "program": "dft", "energy_above_hull_meV_per_atom": 63, "magnetic_order": "none"}, "notes_on_the_results": {"notes": ["The free electrons' plasma energy is 6.60 eV (6.2 across c and 7.3 along c). The plasmon is given for light polarised along c, where the crystal conducts best. That polarisation's ε₁ first rises through zero at 8.17 eV, but with an ε₂ of 2.4 that is too damped to count as a plasmon. With such a loss a zero counts only if its width is under a fifth of its energy, and this one's width is 7.17 eV. That polarisation has no plasmon up to 22 eV.", "For light polarised along c, the ε₂ of the transitions between bands is already over 1 at 0.3 eV, the lowest energy that is looked at, so no onset is given.", "At 633 nm, by axis, ε is −14 + 15i across c and −21 + 11i along c. Depending on the polarisation, it reflects 71% across c and 82% along c, a contrast of 12 points by the unrounded values.", "The absorption of a small sphere of it in water has no strong, clear peak between 0.5 and 5 eV, but rises to 104 μm² per μm³ by 5 eV. The sphere's plasmon needs ε₁ near −3.5 and a small ε₂.", "From 7.55 eV to 8 eV, the highest that is looked at, ε₁ is negative for one polarisation and positive for another, and that is the widest of several such stretches. But to count as hyperbolic it has to be larger in size than ε₂ in both, and no such range is 0.05 eV wide. Within that stretch it comes nearest at 7.76 eV, where ε is 0.21 + 2.8i across c and −0.18 + 2.4i along c."]}, "run_times": {"this_property": ["r²SCAN single point with independent-particle optics (7 atoms, 432 k-points, 108 bands, k·p interpolation between the k-points): 73 s on 4 vCPUs (Intel Xeon)."]}}